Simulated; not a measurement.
{"formula": "K2MnZr2Te6", "space_group": "C2/m", "property": "refractive index and optical absorption", "method": {"name": "r²SCAN+rVV10 by independent particles, moved to HSE06's gap, without excitons, local fields, phonons or spin–orbit coupling", "program": "dft", "known_error": "In our test on PbTe, whose gap spin–orbit coupling nearly closes, this method falsely made it a solar cell of 28% efficiency."}, "notes": ["In a magnet one shift for all transitions is crude, and those within an ion's own shell, which colour many such crystals, are missing. If p, d or f levels of Te form a band edge, spin–orbit coupling mixes them, which can brighten a weak or forbidden transition, though not one that parity forbids, and can shrink the spread between polarisations.", "Spin–orbit coupling, which is left out, narrows the band gap by an estimated 0.30 eV, and may move the onsets by as much. A solar cell's efficiency could be far from this one.", "The onsets share the error of HSE06's gap. In our tests on eight chalcogenides of divalent manganese, HSE06 missed the measured gap by 0.3 eV on average, and was about 1 eV too narrow in the one oxide.", "The remaining notes are on the crystal's structure and ground state.", "Without a U, the gap in r²SCAN+rVV10 of a compound with moments on an open d shell can be several times too narrow.", "With spin–orbit coupling a gap in r²SCAN+rVV10 is usually too narrow, so it needn't be nearer the real one than the gap without.", "r²SCAN+rVV10 can choose the wrong magnetic order, or give one to a crystal that really has none."], "caution": "Some of these results are doubtful; see the notes after them.", "values": {"refractive_index_at_long_wavelengths": 3.18, "electronic_permittivity": 10.1, "refractive_index_at_589_nm": 3.56, "refractive_index_at_589_nm_by_polarisation": {"at 7° from a": 3.62, "nearly perpendicular to the ab plane": 3.38, "at 6° from b": 3.74}, "birefringence_at_long_wavelengths": 0.799, "birefringence_at_589_nm": 0.352, "abbe_number": null, "onset_of_direct_absorption_at_1_per_μm_eV": 1.16, "onset_above_band_gap_eV": 0.23, "onset_of_direct_absorption_at_10_per_μm_eV": 1.35, "direct_absorption_at_589_nm_per_μm": 26, "efficiency_of_an_ideal_solar_cell_0.5_μm_thick_by_direct_absorption_percent": 26.0}, "structure": {"cell": {"a": 7.206, "b": 12.488, "c": 8.61, "beta": 106.3}, "sites": [["K", "4g", 0, 0.1664, 0], ["Mn", "2c", 0, 0, 0.5], ["Zr", "4h", 0, 0.332, 0.5], ["Te", "4i", 0.2706, 0, 0.2998], ["Te", "8j", 0.2351, 0.165, 0.7005]], "relaxed_in": "r²SCAN+rVV10", "starting_structure": "a calculated one from the Alexandria database"}, "ground_state": {"method": "r²SCAN+rVV10", "program": "dft", "energy_above_hull_meV_per_atom": 26, "magnetic_order": "antiferromagnetic"}, "notes_on_the_results": {"notes": ["Spin–orbit coupling takes much of r²SCAN+rVV10's gap, so this spectrum, which lacks it, may be far from the real one.", "Every transition is moved up by 0.31 eV, which makes the least direct gap 0.93 eV, as in HSE06. That is also its band gap.", "The transition across r²SCAN+rVV10's least direct gap is weak: its Kane energy 2|p|²/m is 0.12 eV, as a mean over polarisations. That is summed over the 2 transitions within about 0.03 eV of the lowest. The first transition at that point whose mean Kane energy is 1 eV or more lies 0.37 eV higher.", "Some polarisation reaches 1 per μm at 1.14 eV, and at 1.47 eV all of them do, a spread of 0.34 eV. The first polarisation lies at 40° from a and the last perpendicular to the ab plane, 88° apart.", "Up to 8 eV, the mean ε₂, smoothed by 0.1 eV, has peaks of 12 at 1.5 eV, 9.5 at 2.3 eV and 7.9 at 4.6 eV.", "Light of 589 nm lies above the direct gap, so the index there is the real part of a complex one, which we haven't tested and which can change fast with the wavelength. The mean index doesn't rise from 656 nm to 486, where it is 2.86 and 2.23, so it has no Abbe number.", "Sunlight (AM1.5G) offers 51.8 mA/cm² above the band gap of 0.93 eV, of which a film 500 nm thick on a mirror, with no reflection at its front, absorbs 44.2. With only the radiative loss of a perfect absorber with that gap, a film's efficiency would be 26.0%.", "The remaining notes are on the crystal's structure and ground state.", "The ground state's band edges weren't searched for again with spin–orbit coupling, so its gap with that may be too wide."]}, "run_times": {"this_property": ["HSE06 single point with band energies, 2 runs (22 atoms, 12 k-points, bands at 8 k-points, spin-polarised): 2.3 to 2.5 min each on 32 vCPUs (Intel Xeon).", "PBEsol+U single point, 2 runs (22 atoms, 4 k-points, spin-polarised): 19 to 20 s each on 4 vCPUs (Intel Xeon).", "PBEsol+U search for the lowest filling of the orbitals (22 atoms, 4 k-points, spin-polarised, light settings): 36 s on 4 vCPUs (Intel Xeon).", "r²SCAN+rVV10 single point with independent-particle optics (22 atoms, 72 k-points, 310 bands, k·p interpolation between the k-points, spin-polarised): 6.2 min on 16 vCPUs (Intel Xeon).", "r²SCAN+rVV10 single point with independent-particle optics (22 atoms, 72 k-points, 1 k-point for the optics, 67 empty bands, spin-polarised): 2.5 min on 16 vCPUs (Intel Xeon).", "Together these used 5.0 vCPU-hours."]}}